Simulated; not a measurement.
{"formula": "Ba2DyNbO6", "space_group": "Fm-3m", "property": "electronic permittivity and Born charges", "method": {"name": "HSE06 perturbation theory, with the ions held, on the structure from r²SCAN", "program": "our DFT code", "known_error": "In our tests of HSE06 on 19 crystals without moments, the electronic permittivity was typically 2% from the measured one, and at worst 35% too low, but no tested crystal had 4f in the core."}, "notes": ["The indices and the reflectance, at normal incidence, hold well below the gap and above the vibrations, and the polarisability is by Clausius and Mossotti's relation.", "Tensors have x along a and y in the plane of a and b, and a Born tensor is that of the atom at its site's listed position, with a row for each direction of the field.", "The remaining notes are on the crystal's structure and ground state.", "Dy is calculated as trivalent, with its 4f electrons held in the core, so their moment and levels are left out. Its PAW file is pslibrary's, regenerated with an added f projector that was set by agreement with VASP.", "The gap in r²SCAN is usually too narrow, but the 4f levels that are left out, above all Pr's and Tb's, can really lie inside a wide gap, and make the real one narrower still."], "caution": "Some of these results are doubtful; see the notes after them.", "structure": {"cell": {"a": 8.461}, "sites": [["Ba", "8c", 0.25, 0.25, 0.25], ["Dy", "4a", 0, 0, 0], ["Nb", "4b", 0.5, 0.5, 0.5], ["O", "24e", 0.2642, 0, 0]], "relaxed_in": "r²SCAN", "starting_structure": "a calculated one from the Materials Project"}, "values": {"electronic_permittivity": 4.22, "refractive_index": 2.05, "principal_refractive_indices": [2.054, 2.054, 2.054], "birefringence": 0.0, "reflectance_below_the_gap": 0.119, "electronic_polarisability_Å3_per_formula_unit": 18.7, "electronic_permittivity_tensor": [[4.22, 0, 0], [0, 4.22, 0], [0, 0, 4.22]], "born_charges_e": [{"site": "Ba", "mean": 2.74}, {"site": "Dy", "mean": 4.78}, {"site": "Nb", "mean": 6.78}, {"site": "O", "mean": -2.84, "tensor": [[-4.68, 0, 0], [0, -1.92, 0], [0, 0, -1.92]]}]}, "ground_state": {"method": "r²SCAN", "program": "our DFT code", "energy_above_hull_meV_per_atom": 0, "magnetic_order_without_4f_moments": "none"}, "notes_on_the_results": {"notes": ["The structure's stability wasn't tested in HSE06. In r²SCAN a vibration at Γ is imaginary, at 80i cm⁻¹."]}, "run_times": {"this_property": ["Our DFT code, HSE06 single point (10 atoms, 16 k-points): 11 s on 16 vCPUs (AMD EPYC).", "Our DFT code, HSE06 DFPT permittivity and Born charges with their ground state (10 atoms, 16 k-points, 32-point k-mesh for the field's response in a reduced basis, 384-point k-mesh for the sum of the electric susceptibility, 2×2×2 k-mesh for the exact exchange in that response): 5.1 min on 16 vCPUs (AMD EPYC).", "Together these used 84 vCPU-minutes."]}}